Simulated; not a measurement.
{"formula": "MnAl3", "space_group": "P4_2/mnm", "property": "magnetic moments under pressure", "method": {"name": "r²SCAN, from cells of slightly less and more volume with the shape and atoms relaxed, at 0 K", "program": "dft", "known_error": "In our tests of r²SCAN on three strongly magnetic metals, the net moment's fall with pressure was within 12% of the measured one in two of them, but three times too small in YFe₂, and in 29 crystals whose d ln m/d ln V was 1 or more, another meta-GGA found no magnetic order in half, and typically differed by a factor of two in the rest."}, "notes": ["The remaining notes are on the crystal's structure and ground state.", "r²SCAN can give a metal moments that are too large, or that the real one lacks, and can choose the wrong order."], "caution": "The crystal's structure or ground state is in some doubt; see the notes after the results.", "values": {"log_moment_slope_with_log_volume": 2.16, "hydrostatic_bulk_modulus_GPa": 91.8}, "structure": {"cell": {"a": 6.334, "c": 6.48}, "sites": [["Mn", "4f", 0.1405, 0.1405, 0], ["Al", "4c", 0, 0.5, 0], ["Al", "8j", 0.3372, 0.3372, 0.2575]], "relaxed_in": "r²SCAN", "starting_structure": "a calculated one from the Alexandria database"}, "ground_state": {"method": "r²SCAN", "program": "dft", "energy_above_hull_meV_per_atom": 90, "magnetic_order": "antiferromagnetic"}, "notes_on_the_results": {"notes": ["With 2% less and more volume (steps of 0.02 in ln V), and the shape and atoms relaxed, in the same magnetic order, the pressure changes by +1.92 and −1.75 GPa, which is a bulk modulus of 91.8 GPa. Each 1% of volume changes a by 0.27% and c by 0.46%.", "The integral of the spin density's size, which is 0.63 μB per atom, changes by −4.29% when squeezed and by +4.35% when stretched, so d ln m/d ln V is 2.16.", "The remaining notes are on the crystal's structure and ground state.", "Another structure of this formula, one built by analogy with a form of CrAl₃, in space group I4/mmm, lies 85 meV per atom below the crystal."]}, "run_times": {"this_property": ["r²SCAN relaxation in a fixed cell, 5 runs (16 atoms, 320 k-points, spin-polarised): from 16 s (1 step) to 24 s (3 steps) on 16 vCPUs (AMD EPYC), summing to 1.8 min."]}}